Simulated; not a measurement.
{"formula": "RbRuF5", "space_group": "C2/c", "property": "orbital make-up of the electronic states", "method": {"name": "r²SCAN, with Löwdin's projections of the states", "program": "our DFT code", "known_error": "In our tests on 61 crystals, our DFT code and VASP agreed within 0.05 eV on a centre and 1 point on a share nine times in ten, but another choice of orbitals often changes a share by 10 to 60% of itself, and typically moves a centre by 0.1 eV, or by 0.3 for an early metal's d and 0.7 for a metal's p."}, "notes": ["Our DFT code projects the states on free atoms' orbitals, made orthogonal by Löwdin's method, and our own script averages over energy, so counts and shares are approximate.", "A shell's centre is the mean energy of the middle 80% of its filled states, over all its element's atoms, and its marks are the means around their 10% and 90% points. Its count includes its share of the bonds, so a formally empty shell has one too.", "What a shell has below the lowest energy that is counted, as in the 2s bands of N, O and F, is left out, so its count can be short.", "Energies are from the valence-band top, and states are counted down to −12 eV, or −17 for Rb 4p. A shell may have gaps between its marks, so its centre is a mean and needn't be a level. Weight in a distant band can pull a mark far out, and the centre too.", "The shares of the highest filled and the lowest empty state are means over any states that are degenerate with them. Those within 0.3 eV can differ, since a flatter band nearby can outweigh that state.", "The rest of the states lies in shells that aren't named, such as most elements' outer s, or in no orbital, as between the atoms. Most metals' empty p shells aren't projected on, so their neighbours' counts and shares take in part of that weight.", "These states are calculated without spin–orbit coupling, which would split Rb 4p.", "The remaining notes are on the crystal's structure and ground state.", "r²SCAN can choose the wrong magnetic order, or give one to a crystal that really has none."], "caution": "The crystal's structure or ground state is in some doubt; see the notes after the results.", "structure": {"cell": {"a": 7.92, "b": 7.772, "c": 7.519, "beta": 93.48}, "sites": [["Rb", "4e", 0, 0.5362, 0.25], ["Ru", "4a", 0, 0, 0], ["F", "4e", 0, -0.0854, 0.25], ["F", "8f", 0.0674, 0.2293, 0.0663], ["F", "8f", 0.2307, 0.0556, 0.4947]], "relaxed_in": "r²SCAN", "starting_structure": "a calculated one from the Alexandria database"}, "values": {"filled_shells": {"Rb 4p": {"electrons_per_atom": 6.0, "centre_eV": -9.1, "lower_mark_eV": -9.3, "upper_mark_eV": -8.5}, "Ru 4d": {"electrons_per_atom": 5.6, "centre_eV": -3.87, "lower_mark_eV": -7.2, "upper_mark_eV": -0.3}, "F 2p": {"electrons_per_atom": 5.6, "centre_eV": -4.58, "lower_mark_eV": -6.9, "upper_mark_eV": -2.8}}, "shares_within_0.3_eV_of_the_valence_band_top_percent": {"Ru 4d": 70, "F 2p": 28, "the rest": 2}, "shares_within_0.3_eV_of_the_conduction_band_bottom_percent": {"Ru 4d": 75, "F 2p": 23, "the rest": 2}, "shares_of_the_highest_filled_state_percent": {"Ru 4d": 70, "F 2p": 29, "the rest": 2}, "shares_of_the_lowest_empty_state_percent": {"Ru 4d": 75, "F 2p": 23, "the rest": 2}}, "ground_state": {"method": "r²SCAN", "program": "our DFT code", "energy_above_hull_meV_per_atom": 29, "magnetic_order": "antiferromagnetic"}, "notes_on_the_results": {"notes": ["The highest energy at which Rb 4p holds most of the states is −8.82 eV, with no empty range between that and the next filled states.", "The remaining notes are on the crystal's structure and ground state.", "The crystal's relaxation moved far from the starting structure.", "The crystal lies 29 meV per atom above another structure of this formula, one built by analogy in space group P2_12_12_1.", "Against the structure on which the magnetic orders were first compared, the lowest one's relaxation shifts atoms by up to 0.09 Å.", "Without a U, the gap in r²SCAN of a compound with moments on an open d shell can be several times too narrow.", "The ground state leaves out spin–orbit coupling, which is strong on Ru, and can change or remove the moments, and with them the order and any gap."]}, "run_times": {"this_property": ["Our DFT code, r²SCAN single point with density of states (14 atoms, 144 k-points, 800-point k-mesh for the density of states, spin-polarised): 2.3 min on 16 vCPUs (Intel Xeon)."]}}